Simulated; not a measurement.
{"formula": "LaFe", "space_group": "R-3m", "property": "relaxed structure and formation energy", "method": {"name": "r²SCAN+rVV10", "program": "dft", "known_error": "On compounds with a large volume per atom in our tests, it missed measured formation enthalpies by 0.06 eV per atom and volumes by 1.7% on average. Its competing phases and elements may have used any of our builds. Put on one zero, their energies agreed within 0.13 meV per atom in nine of ten, but about one magnetic run in fifty ended in another state."}, "notes": ["A learned potential took the relaxation's first steps, and DFT finished it. No distortion of lower symmetry was looked for, except any that an order of spins or orbitals brings, so the crystal may be unstable against one.", "The hull is built from a list of measured and predicted phases of these elements, in the same method. Most of those were relaxed by a learned potential and then loosely by DFT, which in a few left the potential's cell as it was.", "In our tests the cohesive energies of 22 transition metals missed by 0.4 eV per atom on average, and a compound carries its elements' errors in proportion.", "The states at the Fermi level are averaged over about 0.1 eV.", "r²SCAN puts the magnetic metals Cr, Fe and Co too low in energy beside many of their compounds, so one that has been made can seem unstable, most of all where that element is among its competing phases. In our tests, the formation energies of CoSb, Co₂P, Zr₂Co, HfCo₂, FeGe, FeSi and Cr₃Si lay about 0.1 to 0.2 eV per atom above measured ones, but those of Pt's alloys with Cr or Fe (CrPt₃, FePt, FePt₃ and Fe₃Pt) lay about as far below.", "r²SCAN+rVV10 can give a metal moments that are too large, or that the real one lacks, and can choose the wrong order."], "caution": "Some of these results are doubtful; see the notes after them.", "values": {"formation_energy_eV_per_atom": 0.224, "energy_above_hull_meV_per_atom": 224, "cohesive_energy_eV_per_atom": 4.35, "band_gap_eV": 0.0, "states_at_fermi_level_per_eV_per_atom": 0.89, "unenhanced_sommerfeld_coefficient_mJ_per_K2_per_mol_of_atoms": 2.09, "density_g_per_cm3": 6.64, "volume_Å3_per_atom": 24.34, "magnetic_order": "antiferromagnetic", "kind_of_order_is_decided_in_this_method": true, "net_moment_μB_per_formula_unit": 0.0, "dimensions_of_bonding": 3, "is_polar": false, "nearest_neighbours_Å": {"Fe–Fe": 2.46, "La–Fe": 2.93}, "neighbours": {"La": "6 Fe (3 at 2.93 and 3 at 3.16 Å) and 4 La (3 at 3.62 and 1 at 3.67 Å)", "Fe": "3 Fe at 2.46 Å and 6 La (3 at 2.93 and 3 at 3.16 Å)"}, "lowest_mixture_of_other_formulas": [{"formula": "Fe", "share_of_atoms": 0.5}, {"formula": "La", "share_of_atoms": 0.5}], "energy_above_that_mixture_meV_per_atom": 224}, "structure": {"cell": {"a": 4.206, "c": 19.065}, "sites": [["La", "6c", 0, 0, 0.0963], ["Fe", "6c", 0, 0, 0.3234]], "relaxed_in": "r²SCAN+rVV10", "before_relaxation": {"source": "a calculated one from the Alexandria database", "space_group": "R-3m", "cell": {"a": 4.01, "c": 22.236}, "sites": [["La", "6c", 0, 0, 0.0868], ["Fe", "6c", 0, 0, 0.333]]}}, "notes_on_the_results": {"notes": ["The crystal's relaxation moved far from the starting structure.", "The crystal's strongest bonds, judged by their lengths, formed layers before its relaxation, and now form a three-dimensional network. A bond that joins them, La–La, has shortened from 4.24 to 3.62 Å.", "The formation energy is relative to double hcp La and ferromagnetic bcc Fe.", "Another structure of this formula, one from Alexandria in space group R-3m too, lies 4 meV per atom above the crystal, which counts as a tie, and its volume is about 6% larger."]}, "run_times": {"relaxation_and_ground_state": ["The learned potential PET-OMat, first guess at the structure, which DFT may not use (4 atoms): 8 s on 4 vCPUs (AMD EPYC).", "r²SCAN+rVV10 single point, 21 runs: from 7 s (4 atoms, 500 k-points, light settings) to 28 s (4 atoms, 500 k-points, spin-polarised, light settings) on 4 vCPUs (AMD EPYC), summing to 5.3 min.", "r²SCAN+rVV10 single point, 17 runs (spin-polarised): from 9 s (8 atoms, 256 k-points, light settings) to 74 s (8 atoms, 1,568 k-points) on 16 vCPUs (AMD EPYC), summing to 6.4 min.", "r²SCAN+rVV10 relaxation, 12 runs (spin-polarised): from 9 s (4 atoms, 400 k-points, 5 steps) to 2.9 min (16 atoms, 100 k-points, 21 steps) on 16 vCPUs (AMD EPYC), summing to 7.2 min.", "r²SCAN+rVV10 single point with band energies (8 atoms, 1,323 k-points, bands at 144 k-points, spin-polarised): 36 s on 16 vCPUs (AMD EPYC).", "Together these used 4.1 vCPU-hours."]}}